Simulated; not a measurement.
{"formula": "Fe2Ni", "space_group": "Pnma", "property": "electric field gradients and quadrupole couplings", "method": {"name": "r²SCAN", "program": "our DFT code", "known_error": "In our tests on 74 crystals, none a known magnet or with a U, 83 quadrupole couplings lay typically 10% from the measured ones, but small ones can be far off, and in four salts with nearly degenerate d orbitals Fe's Mössbauer splittings were mostly 1.6 to 3 times too large."}, "notes": ["The gradients are for atoms at rest. Vzz is the tensor's principal value of largest size. A coupling is the size of eQVzz/h, for the isotope's tabulated quadrupole moment Q (Stone, IAEA, INDC(NDS)-0833, 2021). A site's number counts its element's sites in the structure's order.", "The gradient at Ni is less sure than the known error says. In our repeats of gradients over 0.3 × 10²¹ V/m² that passed our other checks, our DFT code's and VASP's sizes differed by over a quarter at 17 of 48 sites of Ni and 12 of 44 of Ir, against 4% of all others.", "The gradients are those of the magnetic state, whose order, uneven filling of the orbitals or slight distortion can give a site a gradient or an asymmetry that the structure's symmetry forbids. Where it makes a site's atoms differ, the largest is given. An NQR line leaves out the hyperfine field of that order, which would split it.", "The remaining notes are on the crystal's structure and ground state.", "r²SCAN puts the magnetic metals Cr, Fe and Co too low in energy beside many of their compounds, so one that has been made can seem unstable, most of all where that element is among its competing phases.", "r²SCAN can give a metal moments that are too large, or that the real one lacks, and can choose the wrong order."], "caution": "Some of these results are doubtful; see the notes after them.", "structure": {"cell": {"a": 5.196, "b": 3.415, "c": 7.76}, "sites": [["Fe", "4c", 0.1266, 0.25, 0.0778], ["Fe", "4c", 0.1247, 0.25, 0.7407], ["Ni", "4c", 0.1217, 0.25, 0.414]], "relaxed_in": "r²SCAN", "starting_structure": "a calculated one from the Alexandria database"}, "values": {"sites": {"Fe1": {"Vzz_1e21_V_per_m2": 2.75, "asymmetry": 0.46}, "Fe2": {"Vzz_1e21_V_per_m2": -2.43, "asymmetry": 0.36}, "Ni": {"Vzz_1e21_V_per_m2": 0.83, "asymmetry": 0.73, "Vzz_axis": "towards a neighbouring Fe", "isotope": "61Ni", "quadrupole_coupling_size_MHz": 3.24, "highest_NQR_line_MHz": 1.76}}}, "ground_state": {"method": "r²SCAN", "program": "our DFT code", "energy_above_hull_meV_per_atom": 53, "magnetic_order": "ferromagnetic"}, "notes_on_the_results": {"notes": ["At Ni, a coarser mesh of k-points changes the gradient by 6%.", "By Löwdin's projections, Ni's d orbitals hold 8.81 electrons, and dxy + dx²−y² − (dxz + dyz)/2 − dz² is +0.02, with z along the axis of Vzz. These counts move charge from anions to cations, so they compare only between sites with like neighbours, and to about 0.03 electron. A positive imbalance makes Vzz more positive, but uneven p orbitals, which aren't counted, often outweigh it.", "At Fe1 and Fe2, a coarser mesh of k-points may change the gradient by up to a quarter, or by 0.04 × 10²¹ V/m² where it is small.", "The remaining notes are on the crystal's structure and ground state.", "Another structure of this formula, one from Alexandria in space group Cmcm, lies 16 meV per atom below the crystal."]}, "run_times": {"this_property": ["Our DFT code, r²SCAN single point with electric field gradients, 2 runs (12 atoms, spin-polarised): 54 s (660 k-points) and 88 s (1,296 k-points) on 16 vCPUs (AMD EPYC).", "Our DFT code, r²SCAN single point (12 atoms, 660 k-points, spin-polarised): 51 s on 16 vCPUs (AMD EPYC).", "Together these used 51 vCPU-minutes."]}}